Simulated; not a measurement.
{"material": "amorphous SiO₂/largely crystalline HfO₂ with an oxide layer of 75% Eu and 25% Ga", "family": "dipole layers between amorphous silica and largely crystalline hafnia", "design": {"dopant": "Ga", "codopant": "Eu", "share": 75}, "added_cations_1e14_per_cm2": {"Eu": 5.44, "Ga": 1.81}, "method": "Learned potentials made this structure. NEP89 quenched the two films, and PET-MAD relaxed them, and then, with every mass set to 25 u, melted the middle of the stack at 5000 K, held it at 3200 K for 4.5 ps, cooled it to 1400 K in 9 ps and then to 100 K, and relaxed it. r²SCAN in VASP at 420 eV (PAW, Γ point, dipole correction) then relaxed it for up to 12 steps, towards 0.12 eV/Å. Atoms tagged 0 stayed where the potentials put them, and those tagged 2 moved as one body. A threshold shift is the vacuum step of a blank, which is the same stack with a layer of HfO₂, less this stack's. The learned potential is poor for open 4f shells, so it melted Y in place of Eu, and only the DFT relaxation tells the two apart. There Eu is trivalent, with its 4f electrons held in the core, so their levels are left out of the gap. Our DFT code has no PAW file of Eu, Gd or Yb with 4f in the core, so VASP calculated these cells. The undoped ones are our DFT code's.", "check_against_measurements": "This method missed its check: for six elements, differences between mean shifts were 0.32 V off, where 0.25 was allowed and predicting no change gives 0.44. That supports a large change's direction, and not its size. The other quantities are unchecked. No measured shift was compared for Eu. No measured shift was compared for Ga.", "limits": "There is no silicon channel, gate metal or fixed charge, and the layer was put at the interface by hand. The potentials have no explicit long-range electrostatics. PET-MAD's energies favour large dipoles more than r²SCAN's do, so it probably exaggerates differences between layers. The slab's free faces can set its gap. The melt's height is fixed by an assumed volume for each oxide, which the added thickness mostly repeats.", "note": "This is one small glass. Its step scatters from glass to glass by 0.6 to 1.2 V, depending on the layer, so only the mean of many is a prediction. A state's shares are of its weight inside VASP's PAW spheres, and another division would give other shares.", "zero_of_the_shifts": "The blank only adds HfO₂ to HfO₂, which should shift nothing, yet its vacuum step lies 0.26 ± 0.05 V from that of the stack with no layer, for an unknown cause. So the zero of these shifts is unsure by about that much, and those from the blank were mostly more negative than the measured ones.", "threshold_shift_of_all_cells_V": {"mean": -0.338, "standard_error": 0.074, "cells": 128, "mean_from_the_stack_with_no_layer": -0.073}, "r2SCAN": {"vacuum_step_hafnia_less_silica_eV": -1.602, "slab_gap_eV": 4.155, "highest_filled_state_shares": {"O": 0.87, "Si": 0.0, "Hf": 0.0, "Ga": 0.0, "Eu": 0.12}, "lowest_empty_state_shares": {"O": 0.17, "Si": 0.0, "Hf": 0.77, "Ga": 0.04, "Eu": 0.02}, "threshold_shift_V": -0.228, "largest_force_left_eV_per_angstrom": 0.104, "dopants": {"Eu": {"effective_coordination_number": 4.9, "oxygen_bond_angstrom": 2.28, "share_of_its_oxygens_on_Si": 0.54, "share_of_its_oxygens_on_Hf": 0.5}, "Ga": {"effective_coordination_number": 3.91, "oxygen_bond_angstrom": 1.855, "share_of_its_oxygens_on_Si": 0.12, "share_of_its_oxygens_on_Hf": 0.75}}, "Si_O_Si_bridges": 41, "oxygens_on_one_Si": 14, "O_O_bonds": 0}, "structure_from_the_learned_potentials": {"cell_angstrom": [10.5, 10.5, 29.0], "elements": "O O Si O O Si O O O O Si Si O Si O O Si Si Si O Si O O O Si Si O O O O Si Si O O O O Si O O O O O Si O Si Si O Si O O O O Si O O O O O O O O Si O Si Si Si O O Si O O O O O Hf O O O O O O Hf Hf Hf Hf O Hf Hf O O O O O O O Hf O Hf O O O O O O Hf O Hf Hf O O Hf O Hf O O O O O Hf Hf Hf O O Hf O O O Hf O O O Hf Hf O O Hf O O O O Hf Hf O O O Ga Eu Eu O O O Eu Ga O O O Eu O O O O Eu Eu O", "tags": "10011100110111100111001010010100011010000001010000110001011001111111010121122121211112211111222221211221122211222122111111112222111221221211222211111111111111111111", "positions_angstrom": [[4.782, 9.785, 13.162], [4.109, 6.675, 7.368], [1.584, 4.051, 7.892], [7.865, 0.432, 13.29], [5.286, 3.904, 10.819], [1.197, 4.82, 11.026], [2.352, 7.379, 5.615], [8.678, 5.124, 7.509], [0.265, 3.507, 11.421], [8.833, 3.324, 9.625], [1.629, 8.667, 6.336], [6.502, 6.093, 12.997], [1.234, 4.645, 17.671], [1.307, 9.306, 9.308], [6.156, 1.64, 11.688], [1.655, 8.47, 7.962], [7.398, 9.168, 8.425], [0.331, 7.777, 11.688], [9.266, 10.008, 10.434], [2.412, 4.958, 12.11], [3.836, 0.393, 6.193], [2.869, 3.189, 7.424], [3.862, 2.557, 12.658], [0.127, 3.354, 7.727], [3.375, 5.792, 13.171], [7.943, 5.652, 6.145], [7.91, 9.407, 5.325], [1.484, 8.452, 10.713], [6.96, 10.434, 7.504], [9.531, 8.782, 11.485], [5.672, 6.67, 7.788], [6.789, 10.482, 5.884], [5.194, 10.15, 5.643], [2.11, 0.177, 9.456], [0.118, 6.306, 16.065], [5.534, 3.272, 6.55], [7.2, 1.927, 12.882], [0.074, 8.82, 5.848], [6.182, 8.06, 8.484], [6.534, 6.389, 6.457], [7.602, 4.289, 5.272], [2.514, 9.981, 5.941], [3.943, 3.288, 6.194], [4.463, 9.715, 10.033], [9.007, 8.393, 6.05], [3.058, 0.783, 16.812], [3.984, 0.674, 7.799], [2.973, 6.073, 6.362], [8.116, 2.613, 7.175], [3.692, 1.853, 5.44], [6.637, 6.083, 11.335], [1.673, 4.503, 9.501], [9.042, 3.619, 8.023], [3.614, 4.779, 5.54], [7.008, 1.477, 5.239], [4.02, 1.829, 10.108], [8.846, 6.849, 5.498], [0.279, 6.203, 11.232], [6.549, 7.748, 13.216], [8.65, 8.45, 7.649], [5.913, 5.393, 8.756], [3.712, 0.447, 9.368], [9.522, 1.042, 10.918], [9.415, 2.69, 11.012], [4.772, 2.479, 11.369], [5.47, 5.395, 10.325], [8.457, 2.836, 12.332], [4.254, 6.417, 10.411], [7.038, 2.917, 6.009], [7.748, 9.712, 9.905], [1.665, 5.462, 7.113], [1.348, 9.466, 19.646], [0.363, 5.957, 23.754], [3.708, 6.888, 17.685], [2.278, 4.137, 19.663], [8.003, 7.698, 21.746], [5.283, 0.703, 21.941], [2.16, 7.911, 15.411], [8.048, 2.446, 23.7], [6.853, 6.31, 19.009], [0.358, 2.457, 23.76], [4.932, 2.563, 18.174], [2.667, 7.669, 19.571], [6.505, 9.593, 13.98], [5.115, 5.588, 18.382], [0.356, 9.46, 23.761], [6.756, 4.198, 23.327], [7.866, 7.898, 19.657], [1.267, 7.637, 17.952], [5.802, 4.251, 16.915], [6.554, 2.543, 14.198], [9.169, 5.946, 20.084], [8.003, 4.196, 21.742], [8.048, 9.443, 23.706], [5.282, 4.203, 21.937], [1.505, 7.708, 23.332], [0.033, 0.705, 21.944], [2.635, 0.572, 19.658], [2.753, 7.714, 21.745], [3.518, 2.331, 16.512], [0.756, 2.366, 15.428], [8.003, 0.695, 21.748], [5.282, 7.706, 21.939], [8.836, 2.484, 20.037], [2.249, 6.19, 16.354], [0.031, 7.708, 21.945], [4.167, 2.454, 22.227], [6.754, 7.698, 23.33], [6.058, 3.839, 19.403], [3.65, 4.187, 18.277], [1.503, 0.708, 23.335], [8.052, 5.942, 23.701], [9.419, 2.452, 22.229], [6.74, 1.522, 18.138], [5.606, 2.451, 23.754], [2.799, 9.459, 23.705], [9.191, 7.831, 18.114], [1.342, 5.969, 19.839], [7.949, 4.279, 19.607], [0.051, 9.397, 18.09], [10.354, 6.06, 18.3], [3.791, 9.364, 20.134], [3.912, 2.322, 20.043], [7.936, 0.589, 19.64], [2.754, 4.206, 21.741], [2.804, 5.958, 23.696], [2.801, 2.461, 23.703], [9.421, 5.952, 22.228], [4.041, 0.561, 18.11], [8.685, 2.088, 15.925], [4.014, 6.066, 20.118], [9.417, 9.455, 22.232], [6.752, 0.698, 23.332], [9.272, 9.522, 20.087], [5.61, 5.952, 23.751], [4.171, 5.955, 22.223], [1.424, 0.593, 13.441], [0.033, 4.203, 21.943], [10.242, 9.488, 15.846], [1.334, 2.403, 19.416], [1.508, 4.205, 23.33], [4.166, 9.455, 22.23], [5.606, 9.451, 23.758], [2.754, 0.712, 21.748], [4.992, 5.482, 13.233], [7.69, 0.773, 16.715], [2.665, 9.299, 13.766], [0.068, 2.636, 17.438], [3.253, 0.11, 15.401], [0.59, 7.985, 13.279], [7.547, 5.426, 13.974], [2.671, 2.27, 14.337], [0.277, 7.879, 15.132], [2.851, 5.278, 14.66], [1.599, 0.506, 17.563], [3.342, 7.381, 12.835], [7.431, 3.959, 15.53], [9.02, 4.407, 17.861], [10.264, 9.768, 9.202], [6.762, 9.481, 19.458], [9.175, 0.47, 17.964], [4.909, 8.19, 11.356], [10.094, 0.822, 14.448], [6.827, 9.953, 15.864]]}, "structure_after_r2SCAN": {"cell_angstrom": [10.5, 10.5, 29.0], "elements": "O O Si O O Si O O O O Si Si O Si O O Si Si Si O Si O O O Si Si O O O O Si Si O O O O Si O O O O O Si O Si Si O Si O O O O Si O O O O O O O O Si O Si Si Si O O Si O O O O O Hf O O O O O O Hf Hf Hf Hf O Hf Hf O O O O O O O Hf O Hf O O O O O O Hf O Hf Hf O O Hf O Hf O O O O O Hf Hf Hf O O Hf O O O Hf O O O Hf Hf O O Hf O O O O Hf Hf O O O Ga Eu Eu O O O Eu Ga O O O Eu O O O O Eu Eu O", "tags": "10011100110111100111001010010100011010000001010000110001011001111111010121122121211112211111222221211221122211222122111111112222111221221211222211111111111111111111", "positions_angstrom": [[4.711, 9.751, 13.095], [4.109, 6.675, 7.368], [1.584, 4.051, 7.892], [7.761, 0.355, 13.222], [5.374, 3.861, 10.804], [1.176, 4.779, 11.007], [2.352, 7.379, 5.615], [8.678, 5.124, 7.509], [0.231, 3.484, 11.422], [8.818, 3.311, 9.622], [1.629, 8.667, 6.336], [6.464, 6.083, 12.957], [1.041, 4.625, 17.604], [1.278, 9.326, 9.284], [6.133, 1.568, 11.592], [1.655, 8.47, 7.962], [7.398, 9.168, 8.425], [0.28, 7.737, 11.608], [9.243, 10.004, 10.4], [2.364, 4.878, 12.123], [3.836, 0.393, 6.193], [2.869, 3.189, 7.424], [3.888, 2.556, 12.601], [0.127, 3.354, 7.727], [3.334, 5.747, 13.15], [7.943, 5.652, 6.145], [7.91, 9.407, 5.325], [1.447, 8.464, 10.687], [6.96, 10.434, 7.504], [9.476, 8.725, 11.39], [5.672, 6.67, 7.788], [6.789, 10.482, 5.884], [5.194, 10.15, 5.643], [2.058, 0.21, 9.436], [-0.038, 6.234, 15.958], [5.534, 3.272, 6.55], [7.126, 1.862, 12.822], [0.074, 8.82, 5.848], [6.182, 8.06, 8.484], [6.534, 6.389, 6.457], [7.602, 4.289, 5.272], [2.514, 9.981, 5.941], [3.943, 3.288, 6.194], [4.393, 9.726, 10.004], [9.007, 8.393, 6.05], [2.876, 0.788, 16.705], [3.984, 0.674, 7.799], [2.973, 6.073, 6.362], [8.116, 2.613, 7.175], [3.692, 1.853, 5.44], [6.553, 6.122, 11.296], [1.674, 4.462, 9.499], [9.042, 3.619, 8.023], [3.614, 4.779, 5.54], [7.008, 1.477, 5.239], [3.971, 1.865, 10.056], [8.846, 6.849, 5.498], [0.269, 6.17, 11.154], [6.509, 7.72, 13.236], [8.65, 8.45, 7.649], [5.913, 5.393, 8.756], [3.661, 0.469, 9.35], [9.517, 1.019, 10.92], [9.386, 2.666, 11.007], [4.776, 2.454, 11.306], [5.426, 5.352, 10.3], [8.416, 2.763, 12.326], [4.151, 6.298, 10.384], [7.038, 2.917, 6.009], [7.718, 9.734, 9.896], [1.665, 5.462, 7.113], [1.143, 9.457, 19.478], [0.118, 5.932, 23.604], [3.51, 6.884, 17.595], [2.078, 4.151, 19.529], [7.758, 7.673, 21.596], [5.038, 0.678, 21.791], [2.033, 7.832, 15.316], [7.803, 2.421, 23.55], [6.649, 6.299, 18.882], [0.113, 2.432, 23.61], [4.725, 2.567, 18.079], [2.453, 7.658, 19.435], [6.399, 9.557, 13.94], [4.916, 5.576, 18.269], [0.111, 9.435, 23.611], [6.51, 4.173, 23.177], [7.668, 7.877, 19.516], [1.068, 7.601, 17.822], [5.594, 4.272, 16.81], [6.454, 2.475, 14.124], [8.95, 5.916, 19.947], [7.758, 4.17, 21.592], [7.803, 9.418, 23.556], [5.038, 4.178, 21.787], [1.26, 7.683, 23.182], [-0.212, 0.68, 21.794], [2.417, 0.561, 19.524], [2.508, 7.689, 21.595], [3.335, 2.341, 16.427], [0.556, 2.427, 15.298], [7.758, 0.67, 21.598], [5.038, 7.681, 21.789], [8.623, 2.465, 19.892], [2.089, 6.145, 16.287], [-0.214, 7.682, 21.795], [3.922, 2.428, 22.076], [6.509, 7.673, 23.18], [5.837, 3.854, 19.286], [3.452, 4.188, 18.151], [1.258, 0.683, 23.185], [7.808, 5.917, 23.55], [9.174, 2.427, 22.079], [6.548, 1.544, 18.037], [5.362, 2.426, 23.604], [2.554, 9.434, 23.555], [9.002, 7.798, 17.986], [1.118, 5.97, 19.722], [7.731, 4.263, 19.475], [-0.141, 9.351, 17.926], [10.149, 6.041, 18.177], [3.565, 9.337, 20.0], [3.72, 2.308, 19.922], [7.734, 0.55, 19.51], [2.509, 4.181, 21.591], [2.559, 5.933, 23.546], [2.556, 2.436, 23.553], [9.176, 5.927, 22.078], [3.843, 0.57, 18.013], [8.528, 2.031, 15.848], [3.776, 6.028, 19.99], [9.172, 9.43, 22.082], [6.507, 0.673, 23.182], [9.047, 9.485, 19.975], [5.365, 5.926, 23.601], [3.926, 5.93, 22.073], [1.325, 0.664, 13.294], [-0.212, 4.178, 21.793], [10.122, 9.432, 15.74], [1.174, 2.384, 19.332], [1.263, 4.18, 23.18], [3.921, 9.43, 22.08], [5.36, 9.426, 23.608], [2.509, 0.687, 21.598], [4.961, 5.464, 13.24], [7.488, 0.751, 16.62], [2.543, 9.315, 13.639], [-0.14, 2.598, 17.345], [3.11, 0.107, 15.312], [0.484, 7.946, 13.199], [7.557, 5.386, 13.852], [2.525, 2.414, 14.212], [0.153, 7.81, 15.034], [2.782, 5.216, 14.629], [1.404, 0.506, 17.428], [3.272, 7.318, 12.789], [7.326, 3.964, 15.483], [8.792, 4.416, 17.73], [10.236, 9.785, 9.159], [6.576, 9.455, 19.284], [8.97, 0.396, 17.853], [4.879, 8.136, 11.282], [9.95, 0.813, 14.303], [6.637, 9.894, 15.822]]}, "run_times": ["melt and quench of 2 cells with the learned potential PET-MAD, 64 runs (164 atoms): 2,820 to 4,438 s each on 4 vCPUs (AMD EPYC, Intel Xeon).", "r²SCAN relaxation in VASP, 128 runs (164 atoms): 998 to 4,667 s each on 16 vCPUs (AMD EPYC, Intel Xeon).", "HSE06 single point in VASP, 4 runs (164 atoms): 1,735 to 1,908 s each on 16 vCPUs (AMD EPYC, Intel Xeon)."]}